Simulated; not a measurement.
{"formula": "VMnRuZn", "space_group": "F-43m", "property": "magnetic ground state among collinear orders", "method": {"name": "r²SCAN", "program": "dft", "known_error": "On metals of V to Ni other than oxides and halides in our tests, it told rightly whether a magnet has a net moment or is an antiferromagnet in 82 of 96, made strong magnets' net moments 14% too large on average, and gave moments to 13 of 22 that have no magnetic order. Its competing phases and elements may have used any of our builds. Put on one zero, their energies agreed within 0.13 meV per atom in nine of ten, but about one magnetic run in fifty ended in another state."}, "notes": ["The moments are spins alone, and a site's is that within a sphere whose radius is about 0.4 of its atom's shortest bond.", "Moments that are too large can reverse the polarisation's sign, as they do in iron.", "In our tests r²SCAN made most magnetic metals' net moments too large, a few by over half. A weak moment can be several times too large, and even a large one may not be real."], "caution": "Some of these results are doubtful; see the notes after them.", "structure": {"cell": {"a": 5.978}, "sites": [["V", "4a", 0, 0, 0], ["Mn", "4c", 0.25, 0.25, 0.25], ["Ru", "4d", 0.75, 0.75, 0.75], ["Zn", "4b", 0.5, 0.5, 0.5]], "relaxed_in": "r²SCAN", "starting_structure": "a calculated one from the Open Quantum Materials Database"}, "values": {"magnetic_order": "ferrimagnetic", "kind_of_order_is_decided_in_this_method": true, "net_moment_μB_per_formula_unit": 2.11, "magnetisation_T": 0.46, "site_moments_μB": {"V": -1.37, "Mn": 3.27, "Ru": 0.4}, "spin_polarisation_at_fermi_level_percent": -55, "list_of_orders": [{"order": "the ground state's order (spins opposed in all of the Mn–V pairs at 2.59 Å, none of the V–V pairs at 4.23 Å and none of the Mn–Mn pairs at 4.23 Å)", "energy_meV_per_magnetic_atom": 0}, {"order": "spins opposed in 3/4 of the Mn–V pairs at 2.59 Å, half of the V–V pairs at 4.23 Å and half of the Mn–Mn pairs at 4.23 Å (0.4 μB on V)", "energy_meV_per_magnetic_atom": 80}, {"order": "spins opposed in 3/4 of the Mn–V pairs at 2.59 Å, none of the V–V pairs at 4.23 Å and half of the Mn–Mn pairs at 4.23 Å (0.9 μB on V)", "energy_meV_per_magnetic_atom": 84}]}, "ground_state": {"method": "r²SCAN", "program": "dft", "energy_above_hull_meV_per_atom": 65}, "notes_on_the_results": {"notes": ["By their coarse meshes of k-points, the list's energies can be several meV off.", "The polarisation is averaged over about 0.1 eV, and is negative since it favours the minority spin.", "Spins are opposed in all of the Mn–V pairs at 2.59 Å.", "This is the lowest state found from eight collinear starts. The list's distances and energies, per V or Mn atom, are from rougher runs with fewer k-points, on the structure relaxed from parallel spins. Some spins of a parallel start turned over by themselves, so there is no relaxed parallel state to compare with. The list leaves out further states, from +130 up."]}}